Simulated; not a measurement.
{"formula": "Cu2InAlTe4", "space_group": "I-42m", "property": "point defect", "of": {"defect": "Al vacancy"}, "method": {"name": "HSE06 supercell at one k-point, with the atoms held where r²SCAN+rVV10 left them after a search in PBEsol, and corrected for its size", "program": "VASP 6.6.1, with our DFT code for the band gap and the permittivities, and pydefect 0.10.1 for the correction"}, "notes": ["Charges from +1 to −3 were calculated, in a supercell of 48 atoms whose images lie 11.4 Å apart. There, at one mean-value k-point, away from Γ, VASP relaxed 24 defect structures with PBEsol, and then, with r²SCAN+rVV10, the best at each charge that the defect held. A relaxation stops, often at its first step in the second functional, once it is predicted to gain under 4 meV more in the first or 8 meV in the second, and that gain is counted. One that runs out of steps may have up to 50 meV left. The size correction (after Kumagai and Oba) uses a static permittivity of 11.5 to 12.0 by axis.", "The remaining notes are on the crystal's structure and ground state.", "r²SCAN+rVV10 puts Cu's and Ag's filled d levels too high, so such a compound's gap is typically 0.6 to 1.1 eV too narrow, and can close.", "With spin–orbit coupling a gap in r²SCAN+rVV10 is usually too narrow, so it needn't be nearer the real one than the gap without."], "caution": "Some of these results are doubtful; see the notes after them.", "structure": {"cell": {"a": 6.1, "c": 12.197}, "sites": [["Cu", "4d", 0, 0.5, 0.25], ["In", "2a", 0, 0, 0], ["Al", "2b", 0, 0, 0.5], ["Te", "8i", 0.2372, 0.2372, 0.3638]], "relaxed_in": "r²SCAN+rVV10", "starting_structure": "a calculated one from the Alexandria database"}, "values": {"host_band_gap_eV": 1.19, "stable_charges": [0, -1, -2, -3], "transition_levels": [{"charges": "0/-1", "above_valence_band_eV": null, "below_conduction_band_eV": null}, {"charges": "-1/-2", "above_valence_band_eV": null, "below_conduction_band_eV": null}, {"charges": "-2/-3", "above_valence_band_eV": null, "below_conduction_band_eV": null}]}, "ground_state": {"method": "r²SCAN+rVV10", "program": "our DFT code", "energy_above_hull_meV_per_atom": 3, "magnetic_order": "none"}, "notes_on_the_results": {"notes": ["VASP then ran HSE06 on five of the defect's structures and on the perfect cell, with the atoms held. Those are the states that were stable in r²SCAN or might become so, and the hybrid hasn't tested any other charge. The valence-band top is the perfect cell's highest level, moved by r²SCAN's step from its k-point to the true top, and the gap of 1.2 eV is HSE06's by our DFT code. These values leave out spin–orbit coupling, which narrows the ground state's gap by 0.16 eV.", "A carrier is widely spread in the hybrid. In so small a cell its exchange with itself and the size correction then make its level too deep, so that isn't settled. In our tests such acceptors came out 0.15 to 0.35 eV deeper than measured.", "As the Fermi level rises through the gap, the defect's charge goes from 0 to −1, then −2, then −3. (0/−1) isn't settled, and came out 0.27 eV above the valence-band top and 0.92 eV below the conduction-band bottom. (−1/−2) isn't settled, and came out 0.56 eV above the valence-band top and 0.63 eV below the conduction-band bottom. (−2/−3) isn't settled, and came out 0.95 eV above the valence-band top and 0.24 eV below the conduction-band bottom. No positive state was found to be stable in the gap.", "Counting from the valence-band top, the study from r²SCAN+rVV10's energies, in the same gap, has (0/−1) at 0.08 eV; (−1/−2) at 0.40 eV; (−2/−3) at 0.74 eV.", "At a charge of −3, its 4 nearest Te (at first 2.64 Å away) move about 0.15 Å inwards. At a charge of −2, with one unpaired electron and 34% of the atoms' spin on three Te, its 4 nearest Te (at first 2.64 Å away) move about 0.15 Å inwards. At a charge of −1, its 4 nearest Te (at first 2.64 Å away) move about 0.15 Å inwards. At a charge of 0, with one unpaired electron and 46% of the atoms' spin on three Te, its 4 nearest Te (at first 2.64 Å away) move about 0.15 Å inwards.", "At a charge of 0, −1 and −2 a carrier has a wide orbital, which in so small a cell gains up to 0.10 eV too much by exchange with itself, so it may be bound that much less.", "At a charge of −1 or above, the vacancy's holes can bond the anions around it in many ways. So further starting structures brought those anions together, or moved one towards the empty site. The most promising new structures, if any, were also relaxed in r²SCAN+rVV10, and count where it finds them clearly lower. A still lower one isn't ruled out. That near the conduction-band bottom, and at so high a charge, (−2/−3) may not lie in the gap at all, given the error of the correction for the cell's size.", "In r²SCAN another spin lay about as low at a charge of −1. The hybrid wasn't run with that spin, so such a charge may be more stable than it seems here."], "on_the_method": {"known_error": "This sort of defect wasn't checked systematically, but donors' levels deeper than 0.1 eV were 0.3 eV from measured ones on average, and anion vacancies' 0.5 eV."}}, "run_times": {"this_property": ["Our DFT code, r²SCAN single point, 2 runs (8 atoms): 9 s (75 k-points) and 13 s (200 k-points) on 4 vCPUs (AMD EPYC).", "Our DFT code, r²SCAN single point with band energies, 3 runs (8 atoms): from 9 s (5×5×5 k-mesh, bands at 7 k-points) to 28 s (5×5×5 k-mesh, bands at 70 k-points) on 4 vCPUs, summing to 46 s.", "Our DFT code, HSE06 single point with band energies (8 atoms, 75 k-points, bands at 2 k-points): 67 s on 16 vCPUs (AMD EPYC).", "Our DFT code, r²SCAN DFPT Γ-point phonons, permittivity and Born charges with their ground state (8 atoms, 200 k-points, further k-points of its own for the field's response): 75 s on 16 vCPUs (AMD EPYC).", "pydefect, finite-size charge corrections, 30 runs: 1 to 3 s each on 4 vCPUs, summing to 61 s.", "Its runs, timed or not, include those on the perfect crystal, and the semilocal search for the defect's structures."]}}